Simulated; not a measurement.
{"formula": "SnO2", "space_group": "P4_2/mnm", "property": "phonon-limited carrier mobility", "of": {"carriers": "electrons"}, "method": {"name": "Iterated Boltzmann equation with all phonons and electron–phonon matrix elements in PBEsol at the structure given, dipoles and quadrupoles included, on bands that our own script fitted to HSE06's, without spin–orbit coupling", "program": "ABINIT 10.8.3, and our DFT code for HSE06's bands", "known_error": "It leaves out defects, dopants, polarons and two-phonon scattering, and in our tests ten mobilities of crystals without oxygen came out 0.7 to 3.2 times those measured, and those of KTaO₃'s and anatase's electrons, which lie in bands of d states, five and eight times."}, "notes": ["The conductivity mass is the harmonic mean over three axes.", "Values without an axis are means over directions.", "The acoustic phonons' share is that of the resistivity's mean over directions, on the coarser mesh of wavevectors.", "The remaining notes are on the crystal's structure and ground state.", "The gap of an oxide of Zn, Cd, In or tetravalent Sn in r²SCAN is often half the real one."], "values": {"drift_mobility_300K_cm2_per_V_s": 390, "drift_mobility_by_axis_300K_cm2_per_V_s": {"a": 340, "c": 490}, "weighted_mobility_300K_cm2_per_V_s": 43, "diffusion_coefficient_300K_cm2_per_s": 10, "momentum_relaxation_time_300K_fs": 52, "acoustic_branches_share_of_resistance_to_nearest_5_percent": 0, "conductivity_mass_300K_in_electron_masses": 0.23, "conductivity_mass_by_axis_300K_in_electron_masses": {"a": 0.25, "c": 0.21}, "density_of_states_mass_of_all_valleys_300K_in_electron_masses": 0.23, "effective_density_of_states_300K_1e19_per_cm3": 0.28, "modelled_seebeck_coefficient_at_1e18_per_cm3_300K_microvolt_per_K": -260, "modelled_highest_power_factor_300K_microwatt_per_cm_K2": 4.6, "electronic_permittivity": 4.0, "static_permittivity": 11.9, "highest_phonon_energy_meV": 92}, "structure": {"cell": {"a": 4.76, "c": 3.201}, "sites": [["Sn", "2a", 0, 0, 0], ["O", "4f", 0.3059, 0.3059, 0]], "relaxed_in": "r²SCAN", "starting_structure": "a measured one from the Crystallography Open Database"}, "measured": ["The measured electron mass is 0.234 mₑ, along c, the longitudinal mass, by cyclotron resonance (Button et al., Physical Review B, 1971).", "The measured electron mass is 0.299 mₑ, in the basal plane, the transverse mass, by cyclotron resonance (Button et al., Physical Review B, 1971).", "The measured static permittivity is 9.58, along c, from infrared spectra, on a single crystal (quoted by Wang et al., arXiv:2401.12158, 2024).", "The measured static permittivity is 13.5, in the basal plane, from infrared spectra, on a single crystal (quoted by Wang et al., arXiv:2401.12158, 2024).", "The measured electronic permittivity is 4.17, along c, on a single crystal (quoted by Wang et al., arXiv:2401.12158, 2024).", "The measured electronic permittivity is 3.79, in the basal plane, on a single crystal (quoted by Wang et al., arXiv:2401.12158, 2024).", "A static permittivity can change greatly with temperature where a phonon is soft."], "ground_state": {"method": "r²SCAN", "program": "our DFT code", "energy_above_hull_meV_per_atom": 0, "magnetic_order": "none"}, "notes_on_the_results": {"notes": ["The electrons lie in one valley at Γ.", "The permittivities are PBEsol's, with its gap widened by 1.92 eV, as much as HSE06 widens it between PBEsol's edges. 1/ε∞ − 1/ε₀, together with the polar phonons' energy, sets how strongly those of long wavelength scatter. At shorter wavelengths the scattering keeps more of PBEsol's own screening.", "The Seebeck coefficient and the power factor are from a model with these carriers alone, in which the conductivity is a power of the energy, fitted to the Boltzmann equation's solution. The power factor is the highest within the doping that the model covers, at about 3 × 10¹⁸ per cm³. The model leaves out scattering by dopants, screening by their carriers, and phonon drag. In our tests on 19 samples of seven crystals, within the doping that it covers, it gave 0.3 to 1.4 times the measured Seebeck coefficients, and typically 0.8 times. It gave 1.2 to 6 times four measured power factors.", "With PBEsol's own bands (conductivity mass 0.19 mₑ) and electronic permittivity (4.8), the mobility would be about 1.4 times as high. With a third as many wavevectors for the carriers, the mobility is 4% higher. That is for the mean. The coarser mesh gives 340 in the basal plane and 550 along c."]}, "run_times": {"this_property": ["ABINIT, PBEsol search for band valleys with its ground state (6 atoms): 2.2 min on 32 vCPUs (AMD EPYC).", "ABINIT, PBEsol DFPT electron–phonon coupling with its ground state and iterative Boltzmann mobilities (6 atoms, 80-point q-mesh, k-meshes up to 64×64×112 near the band edge): 77 min on 60 vCPUs (AMD EPYC)."]}}